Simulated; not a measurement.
{"formula": "Ag2SnTeSe2", "space_group": "Cmc2_1", "property": "relaxed structure and formation energy", "method": {"name": "r²SCAN+rVV10", "program": "dft", "known_error": "On compounds with a large volume per atom in our tests, it missed measured formation enthalpies by 0.06 eV per atom and volumes by 1.7% on average. Its competing phases and elements may have used any of our builds. Put on one zero, their energies agreed within 0.13 meV per atom in nine of ten, but about one magnetic run in fifty ended in another state."}, "notes": ["A learned potential took the relaxation's first steps, and DFT finished it. No distortion of lower symmetry was looked for, except any that an order of spins or orbitals brings, so the crystal may be unstable against one.", "The values with spin–orbit coupling rest on a further run, with no atom moved. All the others leave it out.", "The hull is built from a list of measured and predicted phases of these elements, in the same method. Most of those were relaxed by a learned potential and then loosely by DFT, which in a few left the potential's cell as it was.", "In our tests the cohesive energies of 22 transition metals missed by 0.4 eV per atom on average, and a compound carries its elements' errors in proportion.", "Our list of phases has no other structure of this formula, so none was compared.", "Its two gaps alone don't show whether spin–orbit coupling has inverted the bands.", "r²SCAN+rVV10 puts Cu's and Ag's filled d levels too high, so such a compound's gap is typically 0.6 to 1.1 eV too narrow, and can close."], "caution": "Some of these results are doubtful; see the notes after them.", "structure": {"cell": {"a": 12.781, "b": 7.557, "c": 7.246}, "sites": [["Ag", "8b", 0.1724, 0.1549, 0], ["Sn", "4a", 0, 0.3161, 0.4534], ["Te", "4a", 0, 0.3271, 0.8446], ["Se", "8b", 0.1682, 0.1672, 0.3611]], "relaxed_in": "r²SCAN+rVV10", "before_relaxation": {"source": "a calculated one from the Alexandria database", "space_group": "Cmc2_1", "cell": {"a": 13.033, "b": 7.684, "c": 7.332}, "sites": [["Ag", "8b", 0.1727, 0.1566, 0], ["Sn", "4a", 0, 0.3155, 0.457], ["Te", "4a", 0, 0.3274, 0.8498], ["Se", "8b", 0.1677, 0.1665, 0.3637]]}}, "values": {"formation_energy_eV_per_atom": -0.201, "energy_above_hull_meV_per_atom": 61, "cohesive_energy_eV_per_atom": 3.15, "band_gap_eV": 0.24, "gap_is_direct": true, "least_direct_gap_eV": 0.24, "density_g_per_cm3": 5.88, "volume_Å3_per_atom": 29.16, "magnetic_order": "none", "formation_energy_with_spin_orbit_eV_per_atom": -0.197, "band_gap_with_spin_orbit_eV": 0.15, "least_direct_gap_with_spin_orbit_eV": 0.15, "dimensions_of_bonding": 3, "is_polar": true, "nearest_neighbours_Å": {"Sn–Se": 2.52, "Ag–Se": 2.62, "Ag–Te": 2.8}, "neighbours": {"Ag": "3 Se (1 at 2.62, 1 at 2.63 and 1 at 2.64 Å) and 1 Te at 2.80 Å [AgSe₃Te tetrahedron, angles 103 to 114°]", "Sn": "2 Se at 2.52 Å (117° apart) and 2 Te at 2.81 and 2.84 Å [SnSe₂Te₂ tetrahedron, angles 105 to 117°]", "Te": "2 Ag at 2.80 Å and 2 Sn at 2.81 and 2.84 Å", "Se": "1 Sn at 2.52 Å and 3 Ag (1 at 2.62, 1 at 2.63 and 1 at 2.64 Å)"}, "lowest_mixture_of_other_formulas": [{"formula": "Ag2Te", "space_group": "P2_1/c", "share_of_atoms": 0.5, "formation_energy_eV_per_atom": -0.081, "structure_is_from": "the Materials Project"}, {"formula": "SnSe2", "space_group": "P-3m1", "share_of_atoms": 0.5, "formation_energy_eV_per_atom": -0.443, "structure_is_from": "the Materials Project"}], "energy_above_that_mixture_meV_per_atom": 61}, "notes_on_the_results": {"notes": ["With a gap as narrow as this crystal's, r²SCAN+rVV10 can put the wrong valley lowest, as it does in Ge.", "Through its 1 Te and 3 Se, Ag shares corners with 7 Ag (Ag–Se/Te–Ag 104 to 113°) and 5 Sn. Through its 2 Te and 2 Se, Sn shares corners with 10 Ag and 2 Sn (Sn–Te–Sn 108°).", "The formation energy is relative to fcc Ag, grey Sn, trigonal Te and trigonal Se.", "No moments survive from a start with parallel spins.", "The band gap is direct, at Γ."]}, "run_times": {"relaxation_and_ground_state": ["The learned potential PET-MAD, first guess at the structure, which DFT may not use (12 atoms): 11 s on 4 vCPUs (Intel Xeon).", "r²SCAN+rVV10 single point, 5 runs (12 atoms): from 11 s (36 k-points, light settings) to 34 s (128 k-points) on 4 vCPUs, summing to 97 s.", "r²SCAN+rVV10 single point (12 atoms, 5×5×5 k-mesh): 7 s on 16 vCPUs (AMD EPYC).", "r²SCAN+rVV10 relaxation (12 atoms, 60 k-points, 5 steps): 70 s on 4 vCPUs (AMD EPYC 7R43).", "r²SCAN+rVV10 single point with band energies, 3 runs (12 atoms, 72 k-points): from 14 s (bands at 4 k-points) to 51 s (bands at 76 k-points) on 4 vCPUs, summing to 91 s.", "r²SCAN+rVV10+SOC single point with band energies, 2 runs (12 atoms, 36 k-points): 31 s (with a search for the band edges over many further k-points) and 33 s (bands at 11 k-points) on 16 vCPUs.", "Together these used 37 vCPU-minutes."]}}